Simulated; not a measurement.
{"step": "AlHI* → AlI* + H*", "face": "η₂-CuAl(001)", "about": "Part of a network of reactions for the thermal atomic layer deposition of CuAl on itself. The slab was cut from the crystal at rev-vdW-DF2's lattice (a = 12.064, b = 4.085, c = 6.914 Å), and is 11.3 Å thick, with its lowest 70% of atoms held and Al and Cu outermost. That cell is monoclinic, with β = 124.9°. In rev-vdW-DF2 it had the lowest surface energy of 43 endings of 6 low-index faces that aren't polar, each in its smallest cell, at chemical potentials midway between those of the film's equilibria with its two neighbouring solids. In rev-vdW-DF2's tests of this slab with Cl, CO and an adatom, a finer k-mesh than the energies' moved an energy of adsorption by up to 0.02 eV (1.6%), a wider cell (where the site was the same) by 0.01 eV (1.1%), and more held layers by 0.05 eV (3.6%), where the percentages are of those energies' mean size. The film is taken to be this form of the crystal, though it may grow in another, or be amorphous.", "method": "Plane-wave PAW DFT in our DFT code. rev-vdW-DF2 made the structures and vibrations, from starts that learned potentials proposed, and r²SCAN+rVV10, optB88-vdW and RPBE are single points on those structures. optB88-vdW is close kin to rev-vdW-DF2, so their agreement shows little, and RPBE has no dispersion, so it binds large fragments too weakly. A star marks what is adsorbed. Each fragment is alone in its cell on a clean face, where a film that grows is crowded and rough. Energies are electronic, with no zero-point energy unless they say so. The slab is Al60Cu55, with its lowest 80 atoms held, in a cell of 1.23 nm² by 30 Å, with a dipole correction. Its k-mesh is 2×2 shifted for structures and 3×3 shifted for energies, which are extrapolated from a Gaussian smearing of 0.2 eV. Each energy had a search for lower electronic states. rev-vdW-DF2's also tested for a magnet, and the other methods have spin only where it found one. Wavenumbers are with the slab held still, so by the reduced mass the stretch of a bond to one of its atoms is too low, by up to about half where that atom is much the lighter. Reactants and products are each at their lowest found, and apart, from runs that aren't among those timed here. Atoms count as bonded within 1.22 times the sum of their covalent radii plus 0.1 Å, and hollows of different stacking aren't told apart.", "search": "The learned potential PET-MAD began 18 scans and 40 guesses with the bonds half made, and refined the lowest, which it also tried at 24 other places. Another learned potential climbed from 32 copies of the lowest tops. DFT tried 3 of the lowest paths, and a lower one may exist. Moves between sites and conformers are taken to be faster than the step. One calculator jumped between all these structures, which is the likely cause of any warning on its trajectory's energy.", "known_errors": ["Against 15 barriers of small molecules on Ru, Rh, Ir and NiAl, derived from measurements (three are those of functionals that match molecular beams, one of them RPBE), the mean absolute error was 0.41 eV (46% of the mean size) in rev-vdW-DF2, 0.50 (55%) in r²SCAN+rVV10, 0.35 (39%) in optB88-vdW and 0.16 (18%) in RPBE. On average rev-vdW-DF2 put the 7 from the gas 0.56 eV (77%) too low, the 5 splittings on the surface 0.29 eV (31%) too low and the 3 recombinations 0.28 eV (22%) too high. In rev-vdW-DF2, 29 differences between them of over 0.2 eV (0.87 on average) were 58% off, and 86% had the right sign. So rev-vdW-DF2 missed our pass mark (0.2 eV and 25%, with differences under 50% off and 85% right in sign). RPBE met it. Trends between faces are barely tested. No measured case had a halogen, a precursor or a large ligand, or was on Mo or a silicide.", "In all 26 whole reactions that were checked against tabulated enthalpies (of metal halides, carbonyls and RuO₄), all four methods put the way from the gaseous precursor to the film too far uphill, by a mean 1.6 to 1.9 eV a molecule (47% to 57% of the mean size). Their spread doesn't show this error, and how it's shared among the steps is unknown.", "A random 162 steps were searched again on PET-MAD alone, about three times as hard and from another seed. In rev-vdW-DF2 its top was over 0.1 eV lower (about 14% of a typical barrier) in 24, and that much higher in 11. Only 10 of the lower ones were converged saddles that lead to the products, and those were at most 0.5 eV lower.", "As a test of the program alone, VASP made r²SCAN+rVV10 single points on the same structures for 1099 steps of smaller fragments without spin. Its barriers differed from our DFT code's by a mean 0.004 eV (0.6% of their mean size), and by at most 0.03."], "outcome": "The top is a saddle that was converged on DFT's forces, with a negative curvature along its mode. DFT relaxations from its two sides gave the structures before and after it. Those could stop at 0.05 eV/Å, so either may be a shelf and no true minimum.", "top_above_the_reactants_eV": {"rev-vdW-DF2": 0.67, "r²SCAN+rVV10": 0.79, "optB88-vdW": 0.71, "RPBE": 0.7, "range": "0.12 eV, 17% of their mean size (0.12 eV without RPBE)"}, "reaction_energy_eV": {"rev-vdW-DF2": 0.15, "r²SCAN+rVV10": 0.35, "optB88-vdW": 0.08, "RPBE": 0.13, "range": "0.27 eV, 152% of their mean size (0.27 eV without RPBE)", "signs": "agree"}, "rates": {"about": "By transition-state theory, at kT/h over the highest in free energy of the top and the two sides, with no tunnelling, diffusion or count of equivalent paths. Where two fragments meet, a constant is per site, and is to be multiplied by both coverages. The adsorbate's atoms vibrate harmonically on a rigid slab, with imaginary modes and those under 50 cm⁻¹ raised to that, which understates the entropy of what is loosely bound.", "°C": [200, 300, 400], "forward": {"rev-vdW-DF2_zero_point_change_to_the_top_eV": -0.06, "rev-vdW-DF2_prefactor_over_the_top_at_300_°C_per_s": "1.8e+13", "log10_rate_constant_per_s": {"rev-vdW-DF2": [6.7, 7.9, 8.8], "r²SCAN+rVV10": [5.4, 6.8, 7.9], "optB88-vdW": [6.3, 7.5, 8.5], "RPBE": [6.4, 7.6, 8.5], "range": [1.3, 1.1, 0.9], "range_without_RPBE": [1.3, 1.1, 0.9]}}, "backward": {"rev-vdW-DF2_zero_point_change_to_the_top_eV": -0.04, "rev-vdW-DF2_prefactor_over_the_top_at_300_°C_per_s": "8.5e+12", "log10_rate_constant_per_s": {"rev-vdW-DF2": [7.8, 8.7, 9.4], "r²SCAN+rVV10": [8.6, 9.4, 10.0], "optB88-vdW": [6.6, 7.8, 8.6], "RPBE": [7.2, 8.2, 9.0], "range": [2.0, 1.6, 1.4], "range_without_RPBE": [2.0, 1.6, 1.4]}}}, "in_rev-vdW-DF2": {"apart": {"AlHI*": "Al to 3 Al and 2 Cu; H to 1 Al; I to 1 Al", "AlI*": "Al to 3 Al and 2 Cu; I to 1 Al", "H*": "H to 1 Al"}, "along_the_path": {"before": {"eV_against_the_top_on_the_structures_mesh": -0.21, "parting_Al1–H2_Å": 1.75, "bonded": "Al to 3 Al and 2 Cu; H to 1 Cu; I to 1 Al"}, "top": {"eV_against_the_top_on_the_structures_mesh": 0.0, "parting_Al1–H2_Å": 2.64, "bonded": "Al to 3 Al and 2 Cu; H to 1 Cu; I to 1 Al"}, "after": {"eV_against_the_top_on_the_structures_mesh": -0.15, "parting_Al1–H2_Å": 3.48, "bonded": "Al to 3 Al and 2 Cu; H to 1 Al and 1 Cu; I to 1 Al"}}, "at_the_top": {"bonds_to_the_slab_Å": {"Al1–Al(s)": [2.59, 2.63, 2.88], "Al1–Cu(s)": [2.66, 2.79], "H2–Cu(s)": [1.54], "I3–Al(s)": [2.81]}, "own_bonds_Å": {"Al1–I3": 2.75}, "bader_charge_e": -0.46, "bader_charges_e": {"Al1": 0.52, "H2": -0.26, "I3": -0.71}, "work_function_eV": {"clean": 4.09, "with_it": 4.35}, "d_band_centre_of_the_bonded_atoms_when_clean_eV": -3.68, "largest_move_of_a_slab_atom_Å": 0.32, "wavenumbers_cm-1": "386i 40 48 89 149 197 269 343 1677", "structure_Å": "Al1 0.00 0.00 1.53; H2 1.81 1.92 1.54; I3 2.21 -1.07 2.77; Cu(s) 0.23 -0.02 -1.25; Al(s) 2.41 -0.48 0.03; Al(s) -1.27 1.73 0.08; Cu(s) 1.29 1.83 0.09; Al(s) -1.00 -2.04 0.21"}}, "run_times": ["a search for a fragment's poses with the learned potential PET-MAD (118 atoms): 205 s on 16 vCPUs (AMD EPYC).", "a search for a step's saddles with the learned potential PET-MAD (118 atoms): 932 s on 16 vCPUs (Intel Xeon).", "rev-vdW-DF2 search for a saddle and its ends in our DFT code, with the learned potential PET-MAD choosing the steps (118 atoms): 1,391 s on 16 vCPUs (Intel Xeon).", "rev-vdW-DF2 relaxation of a slab in our DFT code (115 atoms): 109 s on 16 vCPUs (Intel Xeon).", "rev-vdW-DF2 single point on a slab in our DFT code, with a search for lower electronic states, 3 runs (115 to 118 atoms): 36 to 1,087 s each on 16 vCPUs (AMD EPYC, Intel Xeon).", "r²SCAN+rVV10 single point on a slab in our DFT code, with a search for lower electronic states, 2 runs (115 to 118 atoms): 228 to 563 s each on 16 vCPUs (AMD EPYC, Intel Xeon).", "optB88-vdW single point on a slab in our DFT code, with a search for lower electronic states, 2 runs (115 to 118 atoms): 61 to 135 s each on 16 vCPUs (AMD EPYC, Intel Xeon).", "RPBE single point on a slab in our DFT code, with a search for lower electronic states, 2 runs (115 to 118 atoms): 43 to 85 s each on 16 vCPUs (AMD EPYC).", "searches for saddles and their ends with a learned potential, and not DFT (118 atoms): 19 s on one shared H100.", "rev-vdW-DF2 force constants of an adsorbate by finite differences in our DFT code (118 atoms): 345 s on 16 vCPUs (AMD EPYC)."]}